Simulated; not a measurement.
{"formula": "Rh14IrZn", "space_group": "Amm2", "property": "electric field gradients and quadrupole couplings", "method": {"name": "r²SCAN", "program": "dft", "known_error": "These runs use's own PAW data, which differ from the ground state's."}, "notes": ["The gradients are for atoms at rest. Vzz is the tensor's principal value of largest size. A coupling is the size of eQVzz/h, for the isotope's tabulated quadrupole moment Q (Stone, IAEA, INDC(NDS)-0833, 2021). A site's number counts its element's sites in the structure's order.", "Spin–orbit coupling is left out, which can move the gradients at and beside Ir. In our tests it moved some heavy elements' by next to nothing, and Bi's in Bi₂Se₃ by over half."], "caution": "Some of these results are doubtful; see the notes after them.", "structure": {"cell": {"a": 8.767, "b": 5.382, "c": 9.321}, "sites": [["Rh", "2a", 0, 0, 0.0003], ["Rh", "2a", 0, 0, 0.5], ["Rh", "4c", 0.2496, 0, 0.1665], ["Rh", "4c", 0.2517, 0, 0.6673], ["Rh", "4d", 0, 0.2499, 0.2502], ["Rh", "4e", 0.5, 0.2483, 0.5847], ["Rh", "8f", 0.2519, 0.2495, 0.9163], ["Ir", "2b", 0.5, 0, 0.8318], ["Zn", "2b", 0.5, 0, 0.3333]], "relaxed_in": "r²SCAN", "starting_structure": "a calculated one from the Alexandria database"}, "values": {"sites": {"Rh1": {"Vzz_1e21_V_per_m2": 1.94, "asymmetry": 0.48}, "Rh2": {"Vzz_1e21_V_per_m2": 1.49, "asymmetry": 0.8}, "Rh3": {"Vzz_1e21_V_per_m2": -1.52, "asymmetry": 0.8}, "Rh4": {"Vzz_1e21_V_per_m2": 0.34, "asymmetry": 0.92}, "Rh5": {"Vzz_1e21_V_per_m2": 1.44, "asymmetry": 0.42}, "Rh6": {"Vzz_1e21_V_per_m2": -4.19, "asymmetry": 0.34}, "Rh7": {"Vzz_1e21_V_per_m2": 1.67, "asymmetry": 0.95}, "Ir": {"Vzz_1e21_V_per_m2": -5.33, "asymmetry": 0.23, "Vzz_axis": "along b (towards a neighbouring Zn)", "isotope": "191Ir", "quadrupole_coupling_size_MHz": 105, "highest_NQR_line_MHz": 53.1}, "Zn": {"Vzz_1e21_V_per_m2": -0.58, "asymmetry": 0.91, "isotope": "67Zn", "quadrupole_coupling_size_MHz": 1.71, "highest_NQR_line_MHz": 0.459}}}, "ground_state": {"method": "r²SCAN", "program": "dft", "energy_above_hull_meV_per_atom": 36, "magnetic_order": "none"}, "notes_on_the_results": {"notes": ["By Löwdin's projections in the DFT code, Ir's d orbitals hold 7.91 electrons, and dxy + dx²−y² − (dxz + dyz)/2 − dz² is −0.25, with z along the axis of Vzz. These counts move charge from anions to cations, so they compare only between sites with like neighbours, and to about 0.03 electron. A positive imbalance makes Vzz more positive, but uneven p orbitals, which aren't counted, often outweigh it.", "The gradient at Ir is less sure than the known error says.", "At Rh1, Rh2, Rh3, Rh4, Rh5, Rh6, Rh7 and Zn, a coarser mesh of k-points may change the gradient by up to a quarter, or by 0.04 × 10²¹ V/m² where it is small.", "Where the asymmetry is near 1, Vzz's sign and axis say little."]}, "run_times": {"this_property": ["r²SCAN single point with electric field gradients (16 atoms, 1,008 k-points): 5.7 min on 4 vCPUs (Intel Xeon).", "r²SCAN single point with electric field gradients on a coarser k-mesh as a check (16 atoms, 500 k-points): 78 s on 4 vCPUs (Intel Xeon).", "r²SCAN single point (16 atoms, 1,080 k-points): 2.9 min on 16 vCPUs (Intel Xeon).", "Together these used 74 vCPU-minutes."]}}